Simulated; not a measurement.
{"formula": "BaLa14Y", "space_group": "Amm2", "property": "orbital make-up of the electronic states", "method": {"name": "r²SCAN, with Löwdin's projections of the states", "program": "our DFT code", "known_error": "In our tests on 61 crystals, our DFT code and VASP agreed within 0.05 eV on a centre and 1 point on a share nine times in ten, but another choice of orbitals often changes a share by 10 to 60% of itself, and typically moves a centre by 0.1 eV, or by 0.3 for an early metal's d and 0.7 for a metal's p."}, "notes": ["Our DFT code projects the states on free atoms' orbitals, made orthogonal by Löwdin's method, and our own script averages over energy, so counts and shares are approximate.", "A shell's centre is the mean energy of the middle 80% of its filled states, over all its element's atoms, and its marks are the means around their 10% and 90% points. Its count includes its share of the bonds, so a formally empty shell has one too.", "Energies are from the Fermi level, and states are counted down to −12 eV, or −17 for Ba 5p, La 5d and Y 4d. A shell may have gaps between its marks, so its centre is a mean and needn't be a level. Weight in a distant band can pull a mark far out, and the centre too.", "Densities of states are of both spins, and are converged to about 5%, except beside narrow peaks and in dips. Those at the Fermi level are averaged over about 0.1 eV, so beside a steep edge they take in its tail.", "The rest of the states lies in shells that aren't named, such as most elements' outer s, or in no orbital, as between the atoms. Most metals' empty p shells aren't projected on, so their neighbours' counts and shares take in part of that weight.", "The empty d shell of Ba is projected on for the shares, and not for the counts.", "The d shells of Ba, La and Y are wide enough to take in part of the neighbours' states, so their weight in the filled states and at the Fermi level can be too high.", "The f shell of La is empty in the free atom, so its count is mixed in from other states, and its weight in the filled states and at the Fermi level depends much on the projection.", "These states are calculated without spin–orbit coupling, which would split Ba 5p.", "The remaining notes are on the crystal's structure and ground state.", "r²SCAN can give a metal moments that are too large, or that the real one lacks, and can choose the wrong order."], "values": {"filled_shells": {"Ba 5p": {"electrons_per_atom": 5.8, "centre_eV": -13.84, "lower_mark_eV": -13.9, "upper_mark_eV": -13.8}, "La 5d": {"electrons_per_atom": 2.3, "centre_eV": -0.94, "lower_mark_eV": -1.6, "upper_mark_eV": -0.3}, "La 4f": {"electrons_per_atom": 0.1, "centre_eV": -0.64, "lower_mark_eV": -1.3, "upper_mark_eV": -0.1}, "Y 4d": {"electrons_per_atom": 1.8, "centre_eV": -0.79, "lower_mark_eV": -1.5, "upper_mark_eV": -0.2}}, "states_at_the_fermi_level_per_eV_per_atom": 1.01, "mean_states_per_eV_per_atom_in_ranges_from_the_fermi_level": {"−1.5 to 0 eV": 1.5, "−0.3 to 0 eV": 0.88, "0 to 0.3 eV": 1.36, "0 to 1.5 eV": 1.87}, "shares_at_the_fermi_level_percent": {"La 5d": 69, "La 4f": 8, "Y 4d": 5, "Ba 5d": 4, "the rest": 13}, "states_at_the_fermi_level_per_eV_per_atom_of_its_element": {"Ba 5d": 0.7, "La 5d": 0.8, "La 4f": 0.094, "Y 4d": 0.87}}, "structure": {"cell": {"a": 12.185, "b": 7.708, "c": 13.306}, "sites": [["Ba", "2a", 0, 0, 0], ["La", "2b", 0.5, 0, -0.0002], ["La", "2b", 0.5, 0, 0.5009], ["La", "4c", 0.2475, 0, 0.6655], ["La", "4c", 0.2549, 0, 0.1711], ["La", "4d", 0, 0.2495, 0.2466], ["La", "4e", 0.5, 0.2485, 0.7502], ["La", "8f", 0.2524, 0.2417, 0.4149], ["Y", "2a", 0, 0, 0.4989]], "relaxed_in": "r²SCAN", "starting_structure": "a calculated one from the Alexandria database"}, "ground_state": {"method": "r²SCAN", "program": "our DFT code", "energy_above_hull_meV_per_atom": 38, "magnetic_order": "antiferromagnetic"}, "notes_on_the_results": {"notes": ["Within 1.5 eV of the Fermi level the density of states, per eV and atom and averaged over about 0.1 eV, is highest (3.08) at the upper end of that range. Within 1.5 eV of the Fermi level it is lowest (0.83) at −0.15 eV."]}, "run_times": {"this_property": ["Our DFT code, r²SCAN single point with density of states, 4 runs (16 atoms, 600-point k-mesh for the density of states, spin-polarised): from 18 min (320 k-points) to 37 min (108 k-points) on 32 vCPUs, summing to 2.0 h.", "Our DFT code, r²SCAN single point with density of states, 2 runs (16 atoms, 320 k-points, 600-point k-mesh for the density of states, spin-polarised): 43 to 44 min each on 16 vCPUs (AMD EPYC).", "Our DFT code, r²SCAN single point with density of states, with its SCF unconverged, 2 runs (16 atoms, 320 k-points, 600-point k-mesh for the density of states, spin-polarised): 32 to 81 min each on 16 vCPUs.", "Together these used 116 vCPU-hours.", "Of these, the runs added for the analysis of the shells (methods run: r²SCAN) used 45 vCPU-hours.", "Of these, the runs added for the analysis of the Fermi level (methods run: r²SCAN) used 71 vCPU-hours.", "A calculation may also rest on runs that weren't added for it."]}}